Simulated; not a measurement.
{"formula": "CuMnRhSe4", "space_group": "Imma", "property": "band gap", "method": {"name": "HSE06, without phonons or spin–orbit coupling", "program": "dft", "known_error": "In our tests HSE06 left no gap in two magnets that are measured to have one of about 1 eV or more."}, "notes": ["The calculation keeps the crystal's symmetry, so it could miss a gap that needs orbitals or charges to order, or atoms to pair.", "The remaining notes are on the crystal's structure and ground state.", "Without a U, r²SCAN can turn an insulating sulfide or selenide with moments into a metal, as r²SCAN did GaV₄S₈ in our tests, though most such metals had no gap in HSE06 either.", "r²SCAN can give a metal moments that are too large, or that the real one lacks, and can choose the wrong order."], "values": {"band_gap_eV": 0.0}, "structure": {"cell": {"a": 7.259, "b": 7.408, "c": 10.306}, "sites": [["Cu", "4e", 0, 0.25, 0.6266], ["Mn", "4c", 0.25, 0.25, 0.25], ["Rh", "4a", 0, 0, 0], ["Se", "8h", 0, 0.015, 0.2422], ["Se", "8i", 0.2305, 0.25, 0.0068]], "relaxed_in": "r²SCAN", "starting_structure": "a guess, made by putting other elements into another crystal's structure, and relaxing or resizing it with learned potentials"}, "ground_state": {"method": "r²SCAN", "program": "dft", "energy_above_hull_meV_per_atom": 0, "band_gap_eV": 0.0, "magnetic_order": "ferromagnetic"}, "notes_on_the_results": {"notes": ["It isn't counted as a half-metal in HSE06: the minority spin has a gap of 1.12 eV, but the Fermi level lies at or beyond its lower edge."]}, "run_times": {"this_property": ["HSE06 single point with band energies (14 atoms, 4×4×4 k-mesh, bands at 7 k-points, spin-polarised): 2.5 min on 16 vCPUs (AMD EPYC).", "HSE06 single point with band energies (14 atoms, 4×4×4 k-mesh, bands at 7 k-points, spin-polarised): 1.7 min on 32 vCPUs (AMD EPYC).", "PBEsol+U single point, 2 runs (14 atoms, 2×2×2 k-mesh, spin-polarised): 9 to 10 s each on 4 vCPUs (AMD EPYC).", "PBEsol+U search for the lowest filling of the orbitals (14 atoms, 2×2×2 k-mesh, spin-polarised, light settings): 13 s on 4 vCPUs (AMD EPYC).", "Together these used 95 vCPU-minutes."]}}